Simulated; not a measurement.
{"formula": "CaBiO2F", "space_group": "P2_1/m", "property": "dielectric response", "method": {"name": "r²SCAN perturbation theory, at 0 K", "program": "dft", "known_error": "In our tests of r²SCAN on salts of Pb or Bi, without spin–orbit coupling, the static permittivity was typically 17% from the measured one and up to 68% (12 crystals), and no electronic permittivity under 10 was compared with a measurement."}, "notes": ["The indices and the reflectance, at normal incidence, hold well below the gap and above the vibrations, and the polarisability is by Clausius and Mossotti's relation. A single permittivity is a mean over directions, and the single index and the reflectance follow from the mean electronic permittivity. The principal indices are listed lowest first, and the birefringence is their spread.", "Tensors have x along a and y in the plane of a and b, and a Born tensor is that of the atom at its site's listed position, with a row for each direction of the field. An element's sites are numbered in the structure's order.", "The listed frequencies are harmonic, at Γ and transverse, with each degenerate set given once. Stability away from Γ wasn't calculated.", "The remaining notes are on the crystal's structure and ground state.", "With spin–orbit coupling a gap in r²SCAN is usually too narrow, so it needn't be nearer the real one than the gap without."], "caution": "Some of these results are doubtful; see the notes after them.", "values": {"static_permittivity": 11.2, "electronic_permittivity": 3.8, "ionic_permittivity": 7.43, "refractive_index": 1.95, "principal_refractive_indices": [1.835, 1.981, 2.029], "birefringence": 0.193, "reflectance_below_the_gap": 0.104, "electronic_polarisability_Å3_per_formula_unit": 9.71, "static_permittivity_tensor": [[7.57, 0, -0.64], [0, 15.6, 0], [-0.64, 0, 10.6]], "electronic_permittivity_tensor": [[3.86, 0, -0.17], [0, 4.12, 0], [-0.17, 0, 3.43]], "born_charges_e": [{"site": "Ca", "mean": 2.44, "tensor": [[2.31, 0, -0.18], [0, 2.36, 0], [-0.14, 0, 2.65]]}, {"site": "Bi", "mean": 3.39, "tensor": [[2.85, 0, -0.46], [0, 4.25, 0], [-0.53, 0, 3.06]]}, {"site": "O1", "mean": -2.48, "tensor": [[-2.53, 0, 0.34], [0, -3.75, 0], [0.58, 0, -1.14]]}, {"site": "O2", "mean": -2.02, "tensor": [[-1.3, 0, 0.4], [0, -1.76, 0], [0.18, 0, -3.0]]}, {"site": "F", "mean": -1.33, "tensor": [[-1.32, 0, -0.1], [0, -1.1, 0], [-0.1, 0, -1.57]]}], "infrared_active_frequencies_cm-1": [77, 80, 139, 146, 227, 272, 291, 302, 395, 406, 435, 579], "permittivity_that_each_adds": [0.24, 0.88, 0.48, 0.32, 1.41, 0.47, 1.94, 0.2, 0.02, 0.52, 0.7, 0.25], "other_optical_frequencies_cm-1": [82, 92, 139, 168, 177, 191, 197, 264, 269, 308, 327, 330, 491, 581, 640], "highest_polar_longitudinal_frequency_cm-1": 661}, "structure": {"cell": {"a": 6.124, "b": 3.955, "c": 7.905, "beta": 118.42}, "sites": [["Ca", "2e", 0.2131, 0.25, 0.4583], ["Bi", "2e", 0.2148, 0.25, 0.9563], ["O", "2e", 0.9637, 0.25, 0.0864], ["O", "2e", 1.0362, 0.25, 0.6611], ["F", "2e", 0.5271, 0.25, 0.3781]], "relaxed_in": "r²SCAN", "starting_structure": "a calculated one from the Open Quantum Materials Database"}, "ground_state": {"method": "r²SCAN", "program": "dft", "energy_above_hull_meV_per_atom": 51, "magnetic_order": "none"}, "notes_on_the_results": {"notes": ["The k-mesh may be coarse for the vibrations. It wasn't refined further, since a small error in their forces would change the static permittivity by under 4%.", "Of the 7.43 that the ions add to the mean permittivity, 1.94 comes from the vibration at 291 cm⁻¹ (kinetic energy 85% O and 11% Ca), 1.41 from that at 227 cm⁻¹ (58% Ca, 26% F and 15% O) and 0.88 from that at 80 cm⁻¹ (66% F, 18% Bi and 14% Ca). The lowest vibration that adds 0.1 or more is at 77 cm⁻¹ (41% Ca, 22% Bi, 20% F and 17% O), and adds 0.24. The polar vibrations' mean frequency, weighted by what each adds and taken over inverse squares, is 162 cm⁻¹.", "The lowest optical vibration's kinetic energy is 41% Ca, 22% Bi, 20% F and 17% O, and the highest one's 95% O.", "The structure's symmetry forbids piezoelectricity.", "The remaining notes are on the crystal's structure and ground state.", "Without spin–orbit coupling, a wide gap in r²SCAN of an oxide of Bi is typically within about 10% of the measured edge of absorption."]}, "run_times": {"this_property": ["r²SCAN DFPT Γ-point phonons, permittivity and Born charges with their ground state (10 atoms, 48 k-points, further k-points of its own for the field's response): 26 s on 16 vCPUs (Intel Xeon)."]}}